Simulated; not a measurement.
{"formula": "K4AcNp3O12", "space_group": "Im-3m", "property": "effective masses", "method": {"name": "r²SCAN without spin–orbit coupling or phonons, as the bare bands' conductivity masses, averaged over each edge's carriers at 300 K", "program": "The DFT code and BoltzTraP2 26.3.1"}, "notes": ["The distance to the next band is the least at one k-point, among the states within 0.1 eV of the edge.", "The masses are averaged over magnetic domains.", "The moments are held in their order, which a real crystal may have lost at 300 K. Another order, even of nearly the same energy, can halve or double a heavy mass.", "The calculated cell is nearly 8 copies of a smaller one. That folds the bands, so the next band can be the same one, brought from another wavevector.", "In reality an actinide's 5f bands are much changed by spin–orbit coupling and by correlation, which are left out, so the figures for any edge that is made of them are only a rough guide.", "The remaining notes are on the crystal's structure and ground state.", "A partly filled 5f shell has several states in r²SCAN, and a calculation can end in one that is up to 0.1 eV per atom above the lowest, with another gap and another ranking of the magnetic orders.", "The ground state's moments on neptunium are the spins alone, without the orbital moments that spin–orbit coupling brings. The real moments on neptunium, and their order, may be quite different, or they may vanish.", "r²SCAN puts the filled 5f levels of neptunium too high and the empty ones too low, so the real gap may be much wider than r²SCAN's, as it was by 1.5 to 2 eV in our tests of three dioxides.", "The ground state's band edges weren't searched for again with spin–orbit coupling, so its gap with that may be too wide. The ground state's two gaps alone don't show whether spin–orbit coupling has inverted the bands.", "With spin–orbit coupling a gap in r²SCAN is usually too narrow, unless the bands are inverted, so it needn't be nearer the real one than the gap without.", "r²SCAN can choose the wrong magnetic order, or give one to a crystal that really has none."], "caution": "Some of these results are doubtful; see the notes after them.", "structure": {"cell": {"a": 8.729}, "sites": [["K", "8c", 0.25, 0.25, 0.25], ["Ac", "2a", 0, 0, 0], ["Np", "6b", 0, 0.5, 0.5], ["O", "12d", 0.25, 0, 0.5], ["O", "12e", 0.276, 0, 0]], "relaxed_in": "r²SCAN", "starting_structure": "a calculated one from the Alexandria database"}, "values": {"electron_mass_mₑ": 3.5, "electron_density_of_states_mass_mₑ": 5.0, "effective_density_of_conduction_states_at_300_K_per_cm3": 2.8e+20, "distance_to_the_next_conduction_band_of_its_spin_eV": 0.0, "hole_mass_mₑ": 11, "hole_density_of_states_mass_mₑ": 6.7, "effective_density_of_valence_states_at_300_K_per_cm3": 4.3e+20, "distance_to_the_next_valence_band_of_its_spin_eV": 0.4}, "ground_state": {"method": "r²SCAN", "program": "dft", "energy_above_hull_meV_per_atom": 44, "magnetic_order": "antiferromagnetic"}, "notes_on_the_results": {"notes": ["Spin–orbit coupling, which is left out, takes much of r²SCAN's gap, so the real masses may be far from these, and even several times lighter.", "Two bands of one spin meet at the conduction bottom, to within 5 meV.", "The gap of these bands, 0.49 eV, is well under HSE06's, 2.77, so their edges may be other states than the real ones, or have other shapes.", "The remaining notes are on the crystal's structure and ground state.", "In its magnetic order, a distortion shifts atoms by up to 0.08 Å, which is averaged out in the structure that is given."], "on_the_method": {"known_error": "We have no test on magnets or on bands as narrow as its electrons' and holes', whose masses depend strongly on the functional, and whose real carriers often hop as small polarons."}}, "run_times": {"this_property": ["r²SCAN single point with band energies, 4 runs (40 atoms, 54 k-points, spin-polarised): from 81 s (bands at 18 k-points) to 3.1 min (bands at 320 k-points) on 16 vCPUs, summing to 9.7 min.", "BoltzTraP2, band interpolation and Boltzmann transport (40 atoms, 18 bands, 116 irreducible k-points): 4 s on 4 vCPUs (AMD EPYC).", "Together these used 2.6 vCPU-hours."]}}